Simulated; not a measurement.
{"formula": "NiTi3V2(PO4)6", "space_group": "R3", "property": "surface energy and band edges", "of": {"face": "(1 1 -2 6)", "terminations": ["O (out of 5 O), with O at 0.13 Å, 2 O (out of P2O2) at 0.29 Å, NiTiPO2 at 0.59 Å, VO (out of V2O3) at 0.90 Å, 2 P (out of P2O2) at 1.46 Å, 3 O (out of 4 O) at 1.74 Å and O at 1.97 Å beneath it as cut", "O (out of 4 O), with O at 0.25 Å, 2 O (out of P2O2) at 0.37 Å, Ti2O at 0.56 Å, P at 0.68 Å, VO2 (out of V2O3) at 0.84 Å, 2 P (out of P2O2) at 1.51 Å, 4 O (out of 5 O) at 1.81 Å and O at 2.20 Å beneath it as cut"]}, "method": {"name": "r²SCAN+U (U = 2.4 eV on Ni, 1.4 eV on Ti and 1 eV on V) on a slab, with HSE06 for the band edges that are marked so", "program": "dft"}, "notes": ["The cut isn't flat, but goes round some atoms.", "The cut breaks 6.1 V–O (2.15 to 2.20 Å), 5.5 Ti–O (2.01 to 2.06 Å) and 1.8 Ni–O (2.09 Å) bonds per nm², for the two new faces together.", "The slab's two sides differ, so its energy and stress are their means, and any pair of numbers is in the order of the terminations.", "With a U, the d or f electrons at a face may have several states, and no other was sought.", "The slab is bare and stoichiometric. A learned potential (PET-OMat) chose its cut and starting positions, from which r²SCAN+U relaxed it, with its middle held.", "The remaining notes are on the crystal's structure and ground state.", "In our tests on oxides, the gap in r²SCAN with a U missed measured ones by 0.5 eV on average, and was about as often too wide as too narrow.", "r²SCAN+U can choose the wrong magnetic order, or give one to a crystal that really has none."], "caution": "Some of these results are doubtful; see the notes after them.", "structure": {"cell": {"a": 8.565, "c": 20.625}, "sites": [["Ni", "3a", 0, 0, -0.0009], ["Ti", "3a", 0, 0, 0.2132], ["Ti", "3a", 0, 0, 0.5037], ["Ti", "3a", 0, 0, 0.7162], ["V", "3a", 0, 0, 0.36], ["V", "3a", 0, 0, 0.8589], ["P", "9b", 0.0405, 0.3741, 0.7728], ["P", "9b", 0.0399, 0.6681, 0.2755], ["O", "9b", 0.0018, 0.8097, 0.6698], ["O", "9b", 0.0044, 0.1906, 0.1674], ["O", "9b", 0.0036, 0.2043, 0.0449], ["O", "9b", 0.0184, 0.8365, 0.2824], ["O", "9b", 0.0224, 0.1851, 0.7823], ["O", "9b", 0.159, 0.6908, 0.2166], ["O", "9b", 0.1635, 0.4888, 0.1049], ["O", "9b", 0.1664, 0.6924, 0.5976]], "relaxed_in": "r²SCAN+U (U = 2.4 eV on Ni, 1.4 eV on Ti and 1 eV on V)", "starting_structure": "a calculated one from the Alexandria database", "slab": {"atoms": 216, "thickness_A": 16.1, "surface_cell": {"a": 12.04, "b": 14.78, "gamma": 66.2}}}, "values": {"mean_surface_energy_J_per_m2": null, "ionisation_energy_eV": null, "electron_affinity_eV": null}, "ground_state": {"method": "r²SCAN+U", "program": "dft", "energy_above_hull_meV_per_atom": 28, "magnetic_order": "ferromagnetic", "kind_of_order_is_decided_in_this_method": false}, "notes_on_the_results": {"notes": ["The slab, or the cell that it's set against, may not have kept the crystal's state of spins and orbitals. So its figures are unreliable, and none is given as a value.", "The remaining notes are on the crystal's structure and ground state.", "The lowest calculated mixture of competing phases rests on the fitted energy of Ni, with which that metal's compounds are usually off by 0.1 eV for each of its atoms, and seldom by over 0.3. Alloys and other metal-rich compounds of Ni are left out in r²SCAN+U, and one of them might lower the mixture.", "The magnetic order is undecided, since the lowest states are too close to rank with confidence."], "on_the_method": {"known_error": "None applies, since it gives no value."}}, "run_times": {"this_property": ["The learned potential PET-OMat, first guess at the structure, which DFT may not use (36 atoms): 11 s on 4 vCPUs (Intel Xeon).", "The learned potential PET-OMat, screening and relaxations of candidate slabs, 5 runs: from 12 s (at most 96 atoms) to 14 min (at most 200 atoms, 12 faces) on 16 vCPUs, summing to 30 min.", "r²SCAN+U single point, 4 runs (spin-polarised, cell with vacuum): from 19 min to 67 min (both of those: 180 atoms, 35 k-points) on 32 vCPUs, summing to 2.5 h.", "r²SCAN+U single point, 17 runs (spin-polarised): from 60 s (36 atoms, 96 k-points) to 66 min (108 atoms, 49 k-points, cell with vacuum) on 16 vCPUs, summing to 3.1 h.", "r²SCAN+U relaxation in a fixed cell, 7 runs (spin-polarised, cell with vacuum): from 3.5 min (72 atoms, 9 k-points, 7 steps) to 21 min (216 atoms, 4 k-points, 9 steps) on 16 vCPUs, summing to 83 min.", "r²SCAN+U relaxation in a fixed cell (180 atoms, 15 k-points, spin-polarised, cell with vacuum, 9 steps): 17 min on 32 vCPUs (AMD EPYC).", "r²SCAN+U single point with band energies (180 atoms, 35 k-points, bands at 17 k-points, spin-polarised, cell with vacuum): 23 min on 32 vCPUs (AMD EPYC).", "r²SCAN+U single point with band energies (36 atoms, 16 k-points, bands at 1 k-point, spin-polarised): 40 s on 4 vCPUs (Intel Xeon).", "r²SCAN+U single point with band energies, 3 runs (spin-polarised): from 61 s (36 atoms, 50 k-points, bands at 1 k-point) to 24 min (108 atoms, 49 k-points, bands at 20 k-points, cell with vacuum) on 16 vCPUs, summing to 49 min.", "HSE06 single point with band energies (36 atoms, 16 k-points, bands at 1 k-point, spin-polarised): 2.5 min on 16 vCPUs (Intel Xeon).", "HSE06 single point, 2 runs (spin-polarised, cell with vacuum): 15 min (108 atoms, 6 k-points) and 20 min (144 atoms, 4 k-points) on 32 vCPUs (Intel Xeon).", "HSE06 single point (72 atoms, 9 k-points, spin-polarised, cell with vacuum): 9.7 min on 16 vCPUs (AMD EPYC).", "Together these used 216 vCPU-hours.", "These runs were for 3 cuts of its faces together."]}}